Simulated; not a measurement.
{"formula": "CaCuMg14O16", "space_group": "Pmmm", "property": "altermagnetism and spin splitting", "method": {"name": "r²SCAN+U (U = 3 eV on Cu)", "program": "dft", "known_error": "Its classing of a given order agreed with a second analysis for all 137 antiferromagnets in our tests, so it is as sure as the calculated order and structure."}, "notes": ["The remaining notes are on the crystal's structure and ground state.", "In our tests on ten oxides and oxychlorides of divalent Cu, the gap in r²SCAN with a U missed measured ones by 0.4 eV on average, and was from 1.0 too narrow to 0.4 too wide.", "r²SCAN+U can choose the wrong magnetic order, or give one to a crystal that really has none.", "With a U, an order of the d orbitals can distort a crystal far more than it really does."], "structure": {"cell": {"a": 4.276, "b": 8.442, "c": 8.538}, "sites": [["Ca", "1a", 0, 0, 0], ["Cu", "1g", 0, 0.5, 0.5], ["Mg", "1c", 0, 0, 0.5], ["Mg", "1e", 0, 0.5, 0], ["Mg", "2o", 0.5, 0.256, 0], ["Mg", "2p", 0.5, 0.2542, 0.5], ["Mg", "2s", 0.5, 0, 0.2562], ["Mg", "2t", 0.5, 0.5, 0.2503], ["Mg", "4u", 0, 0.2558, 0.2521], ["O", "1b", 0.5, 0, 0], ["O", "1d", 0.5, 0, 0.5], ["O", "1f", 0.5, 0.5, 0], ["O", "1h", 0.5, 0.5, 0.5], ["O", "2m", 0, 0.2626, 0], ["O", "2n", 0, 0.2588, 0.5], ["O", "2q", 0, 0, 0.2653], ["O", "2r", 0, 0.5, 0.2434], ["O", "4v", 0.5, 0.2501, 0.251]], "relaxed_in": "r²SCAN+U (U = 3 eV on Cu)", "starting_structure": "a calculated one from the Alexandria database"}, "values": {"is_altermagnet": false, "largest_spin_moment_within_a_sphere_μB": 0.7}, "ground_state": {"method": "r²SCAN+U", "program": "dft", "energy_above_hull_meV_per_atom": 50, "magnetic_order": "antiferromagnetic"}, "notes_on_the_results": {"notes": ["In the calculated order, spins are opposed in all of the Cu–Cu pairs at 4.28 Å. The real crystal's pattern can be another.", "It isn't an altermagnet, since a translation takes one spin's atoms to the other's, which makes the two spins' bands the same at every k-point. None of the orders that were searched is one.", "The remaining notes are on the crystal's structure and ground state.", "The crystal's relaxation began in space group P4/mmm with 32 atoms in the primitive cell, and didn't keep that symmetry.", "Another structure of this formula, one from the Materials Project in space group Pmmm too but with its atoms arranged differently, lies 6 meV per atom below the crystal."]}}